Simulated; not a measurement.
{"material": "MoSi₂ on 3C-SiC(110)", "family": "contacts to silicon carbide", "design": {"semiconductor": "3C-SiC", "face": "(110)", "contact": "MoSi2"}, "name": "MoSi₂ on 3C-SiC(110)", "semiconductor": "3C-SiC", "semiconductor_face": "(110)", "contact": "MoSi2", "contact_structure": "MoSi₂ type", "contact_space_group": "I4/mmm", "spin": "none, so any magnetic order is left out", "terminating_element": null, "segregated_element": null, "method": "Periodic cells of alternating semiconductor and contact, each with two interfaces and its own orientation of the contact, which takes the strain. The learned potential PET-MAD chose each cell's endings and arrangement. Our DFT code then relaxed all but the semiconductor's middle in r²SCAN (PAW, 480 eV). A barrier joins r²SCAN's Fermi level to the bulk's HSE06 band edges through the electrostatic potential in that middle, with spin–orbit coupling in the valence edge. It and the interface energy are means of the cell's two interfaces. The interface energy is against the bulk semiconductor and the strained contact, whose strain energy is the learned potential's, at the chemical potentials given, which are in the middle of any range that is left free, and against the pure element for any added atoms. That with no reservoir has each cell at the potentials that favour it least, of those that the two crystals allow. A relaxation has settled once its forces are under 0.12 eV/Å and the next step promises under 0.03 eV, or once they are under 0.35 eV/Å and two steps have gained under 0.03 eV.", "check_against_measurements": {"summary": "This method failed its comparison with measurements on such contacts. Against 8 published barriers of cleanly laid or reacted contacts on bare 6H-SiC, it was 0.39 eV off (root mean square), and 0.18 eV too high on average. Seven more, on oxygen-covered 3C-SiC, were 0.71 eV too low. Over all 15, the difference between two contacts was 0.51 eV off, which is worse than the 0.41 eV of predicting none, and had the right sign in only 12 of 23 pairs that differ by 0.2 eV or more. Most compounds, and interface energies, are unchecked. The calculated gaps are 0.11 to 0.14 eV under the measured ones in Hara's thesis (Kyoto University). So these values are this method's, and aren't known to be a real contact's.", "properties": {}}, "notes": ["with one cell, the barrier is that of the arrangement found, and another search could give a different one", "every interface is clean and at 0 K; the search lets the outer 3 to 4 Å of each crystal mix, which for a reactive metal can take up most or all of the contact, as that may be only 11 Å thick", "the search is short and can miss the lowest arrangement, and the barriers have no image lowering or band bending", "the k-mesh is shifted to leave out the zone's centre, so states at a band's very edge aren't sampled; a negative barrier means that the Fermi level lies in the band, and its size is rough", "VASP supplied the band edges' small steps from the k-mesh to the true extrema, and the spin–orbit shift"], "electron_barrier_eV": 0.62, "hole_barrier_eV": 1.6, "hse06_band_gap_eV": 2.22, "interface_energy_J_per_m2": 2.3, "interface_energy_with_no_reservoir_J_per_m2": 2.31, "values_are": "means over the cells", "cells_without_a_result": 0, "barrier_standard_error_eV": 0.55, "barrier_standard_error_is": "from the difference between a cell's two interfaces", "chemical_potentials_against_the_elements_eV": {"Si": -0.35, "C": -0.36, "Mo": -0.71}, "cells": [{"contact_face": "(101)", "contact_strains_percent": [3.1, -3.9], "area_angstrom2": 53.6, "formula": "C52Mo20Si92", "electron_barrier_eV": 0.62, "hole_barrier_eV": 1.6, "interface_energy_J_per_m2": 2.3, "rough_electron_barriers_at_the_semiconductors_upper_and_lower_faces_from_the_field_in_its_middle_eV": [1.18, 0.07], "k_mesh": [4, 4, 1], "largest_force_eV_per_angstrom": 0.056, "relaxation_settled": true, "thickest_mixed_layer_angstrom": 0.0, "contact_atoms": 60, "contact_atoms_over_3.6_angstrom_from_the_semiconductors": 40, "structure_from_the_learned_potential": {"lattice_angstrom": [[6.157, 0.0, 0.0], [0.0, 8.707, 0.0], [-0.751, 0.384, 35.35]], "species": ["Si", "Si", "Si", "Si", "Si", "Si", "Si", "Si", "Mo", "Mo", "Mo", "Mo", "Si", "Si", "Si", "Si", "Si", "Si", "C", "C", "Si", "Si", "C", "C", "C", "C", "Si", "Si", "C", "C", "Si", "Si", "C", "C", "Si", "Si", "Si", "Si", "C", "C", "Si", "C", "Si", "C", "Si", "C", "Si", "C", "Si", "C", "Si", "C", "Si", "C", "Si", "C", "Si", "C", "Si", "C", "Si", "C", "Si", "C", "Si", "C", "Si", "C", "Si", "C", "Si", "C", "Si", "C", "Si", "C", "Si", "C", "Si", "C", "Si", "C", "Si", "C", "Si", "C", "Si", "C", "Si", "C", "Si", "C", "Si", "C", "Si", "C", "Si", "C", "Si", "C", "Si", "C", "Si", "C", "Si", "Si", "Si", "Si", "C", "C", "C", "C", "C", "C", "C", "C", "Si", "Si", "Si", "Si", "Si", "Si", "Si", "Si", "Mo", "Mo", "Mo", "Mo", "Si", "Si", "Si", "Si", "Si", "Si", "Si", "Si", "Mo", "Mo", "Mo", "Mo", "Si", "Si", "Si", "Si", "Si", "Si", "Si", "Si", "Mo", "Mo", "Mo", "Mo", "Si", "Si", "Si", "Si", "Si", "Si", "Si", "Si", "Mo", "Mo", "Mo", "Mo"], "cartesian_positions_angstrom": [[4.615, 0.281, -14.47], [1.536, 0.281, -14.47], [-0.003, 4.579, -14.377], [3.075, 4.579, -14.377], [4.614, 6.437, -13.634], [1.536, 6.437, -13.634], [3.075, 2.238, -13.4], [-0.004, 2.238, -13.4], [-0.003, 8.375, -12.524], [3.076, 8.375, -12.524], [4.614, 4.025, -12.388], [1.536, 4.025, -12.388], [1.536, 1.522, -11.59], [4.615, 1.522, -11.589], [1.541, 6.751, -11.401], [4.62, 6.751, -11.401], [0.0, 4.295, -10.146], [3.079, 4.296, -10.146], [1.54, 5.417, -10.111], [4.619, 5.417, -10.111], [-0.001, 0.03, -9.957], [3.077, 0.03, -9.957], [1.538, 1.081, -9.804], [4.617, 1.081, -9.804], [-0.0, 3.308, -8.512], [3.079, 3.309, -8.513], [4.617, 6.487, -8.481], [1.539, 6.488, -8.482], [-0.001, 7.554, -8.484], [3.079, 7.554, -8.484], [4.618, 2.228, -8.414], [1.54, 2.229, -8.415], [1.539, 5.437, -6.937], [4.617, 5.436, -6.936], [-0.0, 4.364, -6.938], [3.078, 4.364, -6.938], [3.078, -0.008, -6.932], [0.0, -0.008, -6.931], [4.618, 1.091, -6.912], [1.539, 1.092, -6.912], [4.617, 6.532, -5.387], [3.078, 3.267, -5.4], [4.618, 2.176, -5.377], [3.078, 7.616, -5.395], [1.539, 6.531, -5.388], [6.157, 3.267, -5.401], [1.539, 2.176, -5.377], [6.157, 7.616, -5.394], [0.0, 0.0, -3.848], [4.618, 5.442, -3.848], [0.0, 4.354, -3.848], [4.618, 1.088, -3.848], [3.079, 0.0, -3.848], [1.539, 5.442, -3.848], [3.079, 4.354, -3.848], [1.539, 1.088, -3.848], [1.539, 2.177, -2.309], [0.0, 7.619, -2.309], [1.539, 6.531, -2.309], [0.0, 3.265, -2.309], [4.618, 2.177, -2.309], [3.079, 7.619, -2.309], [4.618, 6.531, -2.309], [3.079, 3.265, -2.309], [3.079, 4.354, -0.77], [1.539, 1.088, -0.77], [3.079, 0.0, -0.77], [1.539, 5.442, -0.77], [6.157, 4.354, -0.77], [4.618, 1.088, -0.77], [6.157, 0.0, -0.77], [4.618, 5.442, -0.77], [4.618, 6.531, 0.77], [3.079, 3.265, 0.77], [4.618, 2.177, 0.77], [3.079, 7.619, 0.77], [1.539, 6.531, 0.77], [0.0, 3.265, 0.77], [1.539, 2.177, 0.77], [0.0, 7.619, 0.77], [0.0, 0.0, 2.309], [4.618, 5.442, 2.309], [0.0, 4.354, 2.309], [4.618, 1.088, 2.309], [3.079, 0.0, 2.309], [1.539, 5.442, 2.309], [3.079, 4.354, 2.309], [1.539, 1.088, 2.309], [1.539, 2.177, 3.848], [0.0, 7.619, 3.848], [1.539, 6.531, 3.848], [0.0, 3.265, 3.848], [4.618, 2.177, 3.848], [3.079, 7.619, 3.848], [4.618, 6.531, 3.848], [3.079, 3.265, 3.848], [3.076, 4.354, 5.399], [1.545, 1.086, 5.38], [3.081, -0.0, 5.398], [1.533, 5.44, 5.38], [-0.002, 4.353, 5.399], [4.624, 1.087, 5.38], [0.002, -0.0, 5.398], [4.612, 5.44, 5.38], [4.609, 6.532, 6.914], [1.531, 6.532, 6.914], [4.627, 2.177, 6.914], [1.548, 2.177, 6.914], [0.02, 3.253, 6.942], [6.137, 7.608, 6.943], [3.058, 7.608, 6.943], [3.099, 3.253, 6.942], [4.692, 5.427, 8.405], [1.614, 5.427, 8.405], [1.467, 1.072, 8.409], [4.545, 1.072, 8.409], [0.048, 4.321, 8.524], [6.11, 8.675, 8.524], [3.031, 8.675, 8.524], [3.127, 4.321, 8.524], [1.0, 1.95, 10.009], [5.184, 6.288, 10.011], [4.078, 1.95, 10.009], [2.105, 6.288, 10.011], [0.657, 8.028, 11.027], [3.735, 8.028, 11.027], [5.537, 3.675, 11.032], [2.458, 3.675, 11.032], [5.402, 1.191, 11.926], [2.323, 1.191, 11.926], [0.789, 5.545, 11.931], [3.868, 5.545, 11.931], [2.296, 7.442, 12.936], [5.374, 7.442, 12.936], [0.819, 3.088, 12.939], [3.897, 3.088, 12.939], [0.785, 0.587, 13.951], [2.328, 4.94, 13.956], [3.863, 0.587, 13.951], [5.407, 4.94, 13.956], [0.783, 6.794, 14.93], [2.329, 2.444, 14.927], [3.862, 6.794, 14.93], [5.407, 2.444, 14.927], [0.79, 4.361, 15.921], [2.323, 0.013, 15.911], [3.868, 4.361, 15.921], [5.402, 0.013, 15.911], [0.787, 1.867, 16.93], [2.324, 6.216, 16.932], [3.865, 1.867, 16.93], [5.403, 6.216, 16.932], [0.785, 8.082, 17.898], [2.325, 3.724, 17.926], [3.863, 8.082, 17.898], [5.404, 3.724, 17.926], [0.786, 5.635, 18.912], [2.325, 1.299, 18.902], [3.864, 5.635, 18.912], [5.404, 1.299, 18.902], [0.785, 3.157, 19.925], [2.324, 7.498, 19.879], [3.863, 3.157, 19.925], [5.402, 7.498, 19.879]]}, "structure_relaxed_in_r2scan": {"lattice_angstrom": [[6.157, 0.0, 0.0], [0.0, 8.707, 0.0], [-0.759, 0.342, 35.368]], "species": ["Si", "Si", "Si", "Si", "Si", "Si", "Si", "Si", "Mo", "Mo", "Mo", "Mo", "Si", "Si", "Si", "Si", "Si", "Si", "C", "C", "Si", "Si", "C", "C", "C", "C", "Si", "Si", "C", "C", "Si", "Si", "C", "C", "Si", "Si", "Si", "Si", "C", "C", "Si", "C", "Si", "C", "Si", "C", "Si", "C", "Si", "C", "Si", "C", "Si", "C", "Si", "C", "Si", "C", "Si", "C", "Si", "C", "Si", "C", "Si", "C", "Si", "C", "Si", "C", "Si", "C", "Si", "C", "Si", "C", "Si", "C", "Si", "C", "Si", "C", "Si", "C", "Si", "C", "Si", "C", "Si", "C", "Si", "C", "Si", "C", "Si", "C", "Si", "C", "Si", "C", "Si", "C", "Si", "C", "Si", "Si", "Si", "Si", "C", "C", "C", "C", "C", "C", "C", "C", "Si", "Si", "Si", "Si", "Si", "Si", "Si", "Si", "Mo", "Mo", "Mo", "Mo", "Si", "Si", "Si", "Si", "Si", "Si", "Si", "Si", "Mo", "Mo", "Mo", "Mo", "Si", "Si", "Si", "Si", "Si", "Si", "Si", "Si", "Mo", "Mo", "Mo", "Mo", "Si", "Si", "Si", "Si", "Si", "Si", "Si", "Si", "Mo", "Mo", "Mo", "Mo"], "cartesian_positions_angstrom": [[4.617, 0.258, -14.468], [1.539, 0.258, -14.468], [-0.001, 4.563, -14.38], [3.078, 4.563, -14.38], [4.617, 6.431, -13.644], [1.538, 6.431, -13.644], [3.078, 2.213, -13.396], [-0.001, 2.213, -13.396], [-0.0, 8.346, -12.521], [3.078, 8.346, -12.521], [4.617, 3.986, -12.386], [1.538, 3.986, -12.386], [1.539, 1.496, -11.603], [4.617, 1.496, -11.602], [1.539, 6.742, -11.414], [4.618, 6.743, -11.414], [-0.0, 4.303, -10.16], [3.078, 4.303, -10.16], [1.539, 5.439, -10.105], [4.617, 5.439, -10.105], [-0.001, 0.033, -9.959], [3.078, 0.033, -9.959], [1.539, 1.072, -9.8], [4.617, 1.072, -9.8], [-0.0, 3.316, -8.51], [3.078, 3.316, -8.51], [4.618, 6.49, -8.465], [1.539, 6.491, -8.465], [-0.001, 7.558, -8.477], [3.078, 7.558, -8.477], [4.617, 2.232, -8.423], [1.539, 2.232, -8.423], [1.539, 5.435, -6.928], [4.618, 5.434, -6.928], [-0.0, 4.363, -6.94], [3.078, 4.363, -6.94], [3.078, -0.005, -6.936], [-0.0, -0.005, -6.936], [4.618, 1.095, -6.916], [1.539, 1.095, -6.916], [4.618, 6.532, -5.387], [3.079, 3.266, -5.4], [4.618, 2.174, -5.379], [3.078, 7.619, -5.393], [1.539, 6.532, -5.387], [6.157, 3.266, -5.4], [1.539, 2.174, -5.379], [6.157, 7.619, -5.393], [0.0, 0.0, -3.848], [4.618, 5.442, -3.848], [0.0, 4.354, -3.848], [4.618, 1.088, -3.848], [3.079, 0.0, -3.848], [1.539, 5.442, -3.848], [3.079, 4.354, -3.848], [1.539, 1.088, -3.848], [1.539, 2.177, -2.309], [0.0, 7.619, -2.309], [1.539, 6.531, -2.309], [0.0, 3.265, -2.309], [4.618, 2.177, -2.309], [3.079, 7.619, -2.309], [4.618, 6.531, -2.309], [3.079, 3.265, -2.309], [3.079, 4.354, -0.77], [1.539, 1.088, -0.77], [3.079, 0.0, -0.77], [1.539, 5.442, -0.77], [6.157, 4.354, -0.77], [4.618, 1.088, -0.77], [6.157, 0.0, -0.77], [4.618, 5.442, -0.77], [4.618, 6.531, 0.77], [3.079, 3.265, 0.77], [4.618, 2.177, 0.77], [3.079, 7.619, 0.77], [1.539, 6.531, 0.77], [0.0, 3.265, 0.77], [1.539, 2.177, 0.77], [0.0, 7.619, 0.77], [0.0, 0.0, 2.309], [4.618, 5.442, 2.309], [0.0, 4.354, 2.309], [4.618, 1.088, 2.309], [3.079, 0.0, 2.309], [1.539, 5.442, 2.309], [3.079, 4.354, 2.309], [1.539, 1.088, 2.309], [1.539, 2.177, 3.848], [0.0, 7.619, 3.848], [1.539, 6.531, 3.848], [0.0, 3.265, 3.848], [4.618, 2.177, 3.848], [3.079, 7.619, 3.848], [4.618, 6.531, 3.848], [3.079, 3.265, 3.848], [3.079, 4.359, 5.398], [1.543, 1.091, 5.379], [3.077, 0.006, 5.398], [1.535, 5.445, 5.378], [0.0, 4.359, 5.398], [4.621, 1.091, 5.379], [-0.001, 0.006, 5.398], [4.614, 5.445, 5.378], [4.602, 6.542, 6.907], [1.524, 6.541, 6.907], [4.631, 2.187, 6.908], [1.552, 2.188, 6.908], [0.026, 3.265, 6.94], [6.128, 7.62, 6.939], [3.05, 7.62, 6.939], [3.105, 3.265, 6.94], [4.682, 5.446, 8.405], [1.603, 5.446, 8.406], [1.472, 1.091, 8.408], [4.55, 1.091, 8.408], [0.041, 4.336, 8.522], [6.112, 8.688, 8.521], [3.033, 8.688, 8.521], [3.119, 4.336, 8.522], [0.984, 1.971, 10.004], [5.19, 6.313, 10.004], [4.062, 1.971, 10.004], [2.112, 6.313, 10.004], [0.662, 8.042, 11.025], [3.74, 8.042, 11.025], [5.52, 3.689, 11.03], [2.442, 3.689, 11.03], [5.4, 1.182, 11.897], [2.321, 1.182, 11.897], [0.782, 5.536, 11.901], [3.861, 5.536, 11.901], [2.291, 7.412, 12.983], [5.37, 7.412, 12.983], [0.812, 3.058, 12.985], [3.89, 3.058, 12.985], [0.78, 0.564, 13.948], [2.321, 4.917, 13.951], [3.858, 0.564, 13.948], [5.4, 4.917, 13.951], [0.777, 6.776, 14.951], [2.323, 2.426, 14.95], [3.856, 6.776, 14.951], [5.402, 2.426, 14.95], [0.783, 4.332, 15.931], [2.317, -0.017, 15.922], [3.862, 4.332, 15.931], [5.395, -0.017, 15.922], [0.78, 1.833, 16.931], [2.319, 6.181, 16.933], [3.859, 1.833, 16.931], [5.398, 6.181, 16.933], [0.78, 8.038, 17.902], [2.319, 3.678, 17.94], [3.859, 8.038, 17.902], [5.398, 3.678, 17.94], [0.78, 5.575, 18.919], [2.319, 1.252, 18.916], [3.859, 5.575, 18.919], [5.397, 1.252, 18.916], [0.78, 3.097, 19.931], [2.319, 7.442, 19.889], [3.858, 3.097, 19.931], [5.398, 7.442, 19.889]]}}], "run_times": ["structure search with the learned potential PET-MAD, 2 runs (157 to 164 atoms): 823 to 1,378 s each on 16 vCPUs (AMD EPYC).", "r²SCAN relaxation in our DFT code (164 atoms): 143 s on 16 vCPUs (Intel Xeon).", "r²SCAN single point in our DFT code (164 atoms): 283 s on 16 vCPUs (AMD EPYC)."]}